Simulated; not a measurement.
{"formula": "MgZn6V12O24", "space_group": "P1", "property": "effective masses", "method": {"name": "r²SCAN+U without spin–orbit coupling or phonons, as the bare bands' conductivity masses, averaged over each edge's carriers at 300 K", "program": "The DFT code and BoltzTraP2 26.3.1"}, "notes": ["A carrier's mass is the harmonic mean over directions.", "The distance to the next band is the least at one k-point, among the states within 0.1 eV of the edge.", "The moments are held in their order, which a real crystal may have lost at 300 K. Another order, even of nearly the same energy, can halve or double a heavy mass.", "Values are capped at 50 mₑ. A heavier mass is only rough, and the interpolation's noise can make it far too light.", "These masses can depend strongly on the U, and with the same U two codes differed by a quarter in one of our tests. Real carriers in such a crystal may hop as small polarons, which are left out.", "The remaining notes are on the crystal's structure and ground state.", "In our tests on oxides, the gap in r²SCAN with a U missed measured ones by 0.5 eV on average, and was about as often too wide as too narrow.", "r²SCAN+U can choose the wrong magnetic order, or give one to a crystal that really has none."], "caution": "Some of these results are doubtful; see the notes after them.", "values": {"electron_mass_mₑ": "over 50", "electron_masses_by_direction_mₑ": {"along b": 27, "at 19° from c": "over 50", "at 18° from the normal to the bc plane": "over 50"}, "electron_density_of_states_mass_mₑ": 12, "effective_density_of_conduction_states_at_300_K_per_cm3": 1.1e+21, "distance_to_the_next_conduction_band_of_its_spin_eV": 0.07, "hole_mass_mₑ": "over 50", "hole_masses_by_direction_mₑ": {"at 6° from b": "over 50", "at 6° from the normal to the bc plane": "over 50", "normal to the ab plane": "over 50"}, "hole_density_of_states_mass_mₑ": 16, "effective_density_of_valence_states_at_300_K_per_cm3": 1.6e+21, "distance_to_the_next_valence_band_of_its_spin_eV": 0.0}, "structure": {"cell": {"a": 5.9, "b": 5.975, "c": 15.02, "alpha": 95.22, "beta": 89.67, "gamma": 119.72}, "sites": [["Mg", "1a", -0.0469, -0.0853, 0.0142], ["Zn", "1a", 0.219, 0.4445, 0.705], ["Zn", "1a", 0.4936, 0.003, 0.3714], ["Zn", "1a", 0.5365, 0.0867, 0.6203], ["Zn", "1a", 0.5913, 0.1885, 0.9759], ["Zn", "1a", 0.7901, 0.5831, 0.1373], ["Zn", "1a", 0.8114, 0.6455, 0.306], ["V", "1a", 0.0158, 0.0476, 0.4983], ["V", "1a", 0.0198, 0.5441, 0.4998], ["V", "1a", 0.1553, 0.3276, 0.3327], ["V", "1a", 0.2407, 0.9865, 0.8222], ["V", "1a", 0.2659, 0.542, 0.9791], ["V", "1a", 0.289, 0.103, 0.1698], ["V", "1a", 0.3003, 0.615, 0.1634], ["V", "1a", 0.5125, 0.5452, 0.4997], ["V", "1a", 0.7368, 0.982, 0.823], ["V", "1a", 0.7404, 0.4801, 0.8254], ["V", "1a", 0.809, 0.1086, 0.1708], ["V", "1a", 0.8767, 0.7626, 0.6609], ["O", "1a", -0.0118, 0.4679, 0.2443], ["O", "1a", -0.0154, -0.0174, 0.2539], ["O", "1a", 0.037, 0.0937, 0.7413], ["O", "1a", 0.0512, 0.6425, 0.748], ["O", "1a", 0.1237, 0.257, 0.0846], ["O", "1a", 0.1701, 0.898, 0.5759], ["O", "1a", 0.1271, 0.7542, 0.0785], ["O", "1a", 0.1963, 0.4076, 0.5712], ["O", "1a", 0.3151, 0.6554, 0.4159], ["O", "1a", 0.3292, 0.2052, 0.4211], ["O", "1a", 0.4174, 0.3285, 0.9027], ["O", "1a", 0.4319, 0.8536, 0.9024], ["O", "1a", 0.4532, 0.462, 0.2473], ["O", "1a", 0.4766, -0.0414, 0.2396], ["O", "1a", 0.5598, 0.1225, 0.7518], ["O", "1a", 0.5876, 0.6295, 0.745], ["O", "1a", 0.6103, 0.2266, 0.0995], ["O", "1a", 0.6219, 0.7531, 0.0816], ["O", "1a", 0.7028, 0.8886, 0.5728], ["O", "1a", 0.7157, 0.4333, 0.5786], ["O", "1a", 0.8366, 0.683, 0.4311], ["O", "1a", 0.9088, 0.3418, 0.9041], ["O", "1a", 0.8636, 0.1947, 0.4176], ["O", "1a", 0.9183, 0.8431, 0.8902]], "relaxed_in": "r²SCAN+U (U = 1 eV on V)", "starting_structure": "a calculated one from the Materials Project"}, "ground_state": {"method": "r²SCAN+U", "program": "dft", "energy_above_hull_meV_per_atom": 81, "magnetic_order": "antiferromagnetic"}, "notes_on_the_results": {"notes": ["Electrons: 26.9 mₑ along b, 910 at 19° from c and 1900 at 18° from the normal to the bc plane, with a harmonic mean of 77. Their density-of-states mass, with all bands and valleys, is 12.2 mₑ. At the edge's own wavevector, the next band of its spin lies 0.07 eV higher. Among the states within 0.1 eV of the edge, that vertical distance is no smaller.", "Holes: 80 mₑ at 6° from b, 130 at 6° from the normal to the bc plane and 7000 normal to the ab plane, with a harmonic mean of 150. Their density-of-states mass, with all bands and valleys, is 16.1 mₑ. At the edge's own wavevector, the next band of its spin lies 0.05 eV lower. Among the states within 0.1 eV of the edge, that vertical distance falls to zero.", "The gap of these bands, 0.90 eV, is well under HSE06's, 1.65, but HSE06 can overstate the gaps of such compounds, so either may be the nearer.", "The magnetic cell is twice as large as the crystal's primitive cell. That folds the bands, so the next band can be the same one, brought from another wavevector.", "A check of the slopes at some points suggests that the interpolation makes the holes about 8% too heavy.", "The remaining notes are on the crystal's structure and ground state.", "The crystal's relaxation moved far from the starting structure."], "on_the_method": {"known_error": "We have no test on magnets or on bands as narrow as its electrons' and holes', whose masses depend strongly on the functional and the U, and whose real carriers often hop as small polarons."}}, "run_times": {"this_property": ["r²SCAN+U single point with band energies, 6 runs (86 atoms, 64 k-points, spin-polarised): from 9.8 min (bands at 40 k-points) to 33 min (bands at 160 k-points) on 16 vCPUs (Intel Xeon), summing to 2.3 h.", "BoltzTraP2, band interpolation and Boltzmann transport (86 atoms, 42 bands, 38 irreducible k-points): 6 s on 4 vCPUs (Intel Xeon).", "Together these used 36 vCPU-hours."]}}